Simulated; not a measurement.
{"formula": "C7H12ClCuN5O6", "space_group": "P-1", "property": "magnetic ground state among collinear orders", "method": {"name": "r²SCAN+rVV10", "program": "dft", "known_error": "On insulators without a U in our tests, it told rightly whether a magnet has a net moment or is an antiferromagnet in 124 of 135, missed measured ordered moments by 0.4 μB on average, and gave an order to 9 of 22 that really have none. Its competing phases and elements may have used any of our builds. Put on one zero, their energies agreed within 0.13 meV per atom in nine of ten, but about one magnetic run in fifty ended in another state."}, "notes": ["The moments are spins alone, and a site's is that within a sphere whose radius is about 0.4 of its atom's shortest bond.", "A label such as O1 counts that element's sites, in the structure's order.", "r²SCAN binds monovalent Cu in oxides too weakly against divalent Cu and the metal, by about 0.1 eV for each Cu atom in our test against measurement. So it makes Cu₂O unstable against CuO and Cu, though the real one is stable. r²SCAN binds monovalent Cu in halides too weakly against divalent Cu and the metal, by 0.3 to 0.5 eV for each Cu atom in our tests against measurement. So it makes the real CuCl, CuBr and CuI unstable, and halides with less Cu too stable.", "Without a U, the gap in r²SCAN+rVV10 of a compound with moments on an open d shell can be several times too narrow."], "caution": "Some of these results are doubtful; see the notes after them.", "structure": {"cell": {"a": 6.747, "b": 9.129, "c": 11.068, "alpha": 107.41, "beta": 103.68, "gamma": 102.75}, "sites": [["Cu", "2i", 0.2031, 0.1609, 0.231], ["C", "2i", 0.0311, 0.1834, 0.9339], ["C", "2i", 0.0283, 0.687, 0.4408], ["C", "2i", 0.0749, 0.2463, 0.4657], ["C", "2i", 0.1769, 0.345, 0.9466], ["C", "2i", 0.2189, 0.2888, 0.728], ["C", "2i", 0.2567, 0.1935, 0.5107], ["C", "2i", 0.5047, 0.1673, 0.6993], ["O", "2i", -0.0033, 0.938, 0.1672], ["O", "2i", 0.0495, 0.815, 0.9742], ["O", "2i", 0.1313, 0.7269, 0.7137], ["O", "2i", 0.3503, 0.133, 0.4362], ["O", "2i", 0.3736, 0.0727, 0.1222], ["O", "2i", 0.3813, 0.7059, 0.9445], ["N", "2i", 0.024, 0.2346, 0.3378], ["N", "2i", 0.0475, 0.3318, 0.6876], ["N", "2i", 0.1953, 0.639, 0.4781], ["N", "2i", 0.3038, 0.3228, 0.8586], ["N", "2i", 0.3194, 0.214, 0.6451], ["H", "2i", 0.0757, 0.4173, 0.9225], ["H", "2i", 0.2604, 0.6546, 0.5752], ["H", "2i", 0.2589, 0.5855, 0.4088], ["H", "2i", 0.2823, 0.4079, 0.0501], ["H", "2i", 0.2419, 0.7252, 0.9333], ["H", "2i", 0.2644, -0.0192, 0.0445], ["H", "2i", 0.3651, 0.6244, 0.86], ["H", "2i", 0.4342, 0.2909, 0.8945], ["H", "2i", 0.3603, 0.7248, 0.2337], ["H", "2i", 0.4611, 0.1467, 0.0917], ["H", "2i", 0.463, 0.0878, 0.7522], ["H", "2i", 0.4499, 0.8973, 0.3837], ["Cl", "2i", 0.4278, 0.4193, 0.2977]], "relaxed_in": "r²SCAN+rVV10", "starting_structure": "a measured one from the Crystallography Open Database"}, "values": {"magnetic_order": "ferromagnetic", "kind_of_order_is_decided_in_this_method": false, "net_moment_μB_per_formula_unit": 1.0, "magnetisation_T": 0.039, "site_moments_μB": {"Cu": 0.61, "O1": 0.04, "O3": 0.04, "N1": 0.06, "Cl": 0.07}, "list_of_orders": [{"order": "spins opposed in none of the Cu–Cu pairs at 4.81 Å, all at 6.75 Å and all at 8.03 Å", "energy_meV_per_magnetic_atom": -0.1}, {"order": "spins opposed in none of the Cu–Cu pairs at 4.81 Å, 2/3 at 6.75 Å and all at 8.03 Å", "energy_meV_per_magnetic_atom": -0.1}, {"order": "spins opposed in none of the Cu–Cu pairs at 4.81 Å, 2/3 at 6.75 Å and none at 8.03 Å", "energy_meV_per_magnetic_atom": -0.1}, {"order": "spins opposed in none of the Cu–Cu pairs at 4.81 Å, all at 6.75 Å and none at 8.03 Å", "energy_meV_per_magnetic_atom": 0.0}, {"order": "spins opposed in all of the Cu–Cu pairs at 4.81 Å, 1/3 at 6.75 Å and all at 8.03 Å", "energy_meV_per_magnetic_atom": 0.0}, {"order": "parallel spins", "energy_meV_per_magnetic_atom": 0}]}, "ground_state": {"method": "r²SCAN+rVV10", "program": "dft", "energy_above_hull_meV_per_atom": 198}, "notes_on_the_results": {"notes": ["By their coarse meshes of k-points, the list's energies can be several meV off.", "The lowest orders that were compared lie within 1 meV per magnetic atom of each other, so in this method the crystal would order only below about 10 K, if at all, unless other pairs of spins couple more strongly.", "The magnetic order is undecided, since the lowest states are too close to rank with confidence. One of them has opposed spins and no net moment, and the values are for another.", "This is the lowest state found from 17 collinear starts. The list's distances and energies, per Cu, are from rougher runs with fewer k-points, on the structure relaxed from parallel spins. The differences below zero are too small for those runs to tell, and the lowest had no final run. In the rougher runs, an opposed order at 0.0 meV per Cu has a gap in r²SCAN+rVV10 that is 0.05 eV wider than parallel spins'. The list leaves out further states, from 0.0 up."]}}